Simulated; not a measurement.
{"formula": "Zr10WSb5", "space_group": "I422", "property": "relaxed structure and formation energy", "method": {"name": "r²SCAN", "program": "dft", "known_error": "On compounds other than oxides and halides in our tests, it missed measured formation enthalpies by 0.06 eV per atom and volumes by 1.6% on average. Its competing phases and elements may have used any of our builds. Put on one zero, their energies agreed within 0.13 meV per atom in nine of ten, but about one magnetic run in fifty ended in another state."}, "notes": ["A learned potential took the relaxation's first steps, and DFT finished it. No distortion of lower symmetry was looked for, except any that an order of spins or orbitals brings, so the crystal may be unstable against one.", "The values with spin–orbit coupling rest on a further run, with no atom moved. All the others leave it out.", "The hull is built from a list of measured and predicted phases of these elements, in the same method. Most of those were relaxed by a learned potential and then loosely by DFT, which in a few left the potential's cell as it was.", "In our tests the cohesive energies of 22 transition metals missed by 0.4 eV per atom on average, and a compound carries its elements' errors in proportion.", "The states at the Fermi level are averaged over about 0.1 eV.", "A label such as Zr1 counts that element's sites, in the structure's order.", "The formation energy is relative to ω-Zr (lower in r²SCAN than its usual form), bcc W and rhombohedral Sb.", "Our list of phases has no other structure of this formula, so none was compared."], "structure": {"cell": {"a": 11.198, "c": 5.632}, "sites": [["Zr", "4c", 0, 0.5, 0], ["Zr", "16k", 0.0772, 0.215, 0.2418], ["W", "2a", 0, 0, 0], ["Sb", "2b", 0, 0, 0.5], ["Sb", "8j", 0.1624, 0.6624, 0.25]], "relaxed_in": "r²SCAN", "before_relaxation": {"source": "a calculated one, made by putting other elements into a structure from the Materials Project or the Crystallography Open Database and relaxing it with the learned potential PET-OMat", "space_group": "I422", "cell": {"a": 11.181, "c": 5.682}, "sites": [["Zr", "4c", 0, 0.5, 0], ["Zr", "16k", 0.0756, 0.2157, 0.2399], ["W", "2a", 0, 0, 0], ["Sb", "2b", 0, 0, 0.5], ["Sb", "8j", 0.1629, 0.6629, 0.25]]}}, "values": {"formation_energy_eV_per_atom": -0.659, "energy_above_hull_meV_per_atom": 40, "cohesive_energy_eV_per_atom": 5.51, "band_gap_eV": 0.0, "states_at_fermi_level_per_eV_per_atom": 0.77, "unenhanced_sommerfeld_coefficient_mJ_per_K2_per_mol_of_atoms": 1.82, "density_g_per_cm3": 8.02, "volume_Å3_per_atom": 22.07, "magnetic_order": "none", "formation_energy_with_spin_orbit_eV_per_atom": -0.657, "band_gap_with_spin_orbit_eV": 0.0, "states_at_fermi_level_with_spin_orbit_per_eV_per_atom": 0.78, "dimensions_of_bonding": 3, "is_polar": false, "nearest_neighbours_Å": {"W–Sb": 2.82, "Zr–Zr": 2.82, "Zr–W": 2.9, "Zr–Sb": 2.93}, "neighbours": {"Zr1": "10 Zr (2 at 2.82, 4 at 3.58 and 4 at 3.61 Å) and 4 Sb at 2.93 Å", "Zr2": "1 W at 2.90 Å, 5 Sb at 2.94 to 3.31 Å and 9 Zr at 3.23 to 3.64 Å", "W": "2 Sb at 2.82 Å and 8 Zr at 2.90 Å", "Sb1": "2 W at 2.82 Å and 8 Zr at 2.94 Å", "Sb2": "10 Zr at 2.93 to 3.31 Å"}, "shortest_distances_of_other_pairs_Å": {"Sb–Sb": 3.95}, "lowest_mixture_of_other_formulas": [{"formula": "Zr2Sb", "space_group": "I4/mmm", "share_of_atoms": 0.773, "formation_energy_eV_per_atom": -0.745, "structure_is_from": "the Materials Project"}, {"formula": "Zr10Sb7", "space_group": "P-31m", "share_of_atoms": 0.133, "formation_energy_eV_per_atom": -0.831, "structure_is_from": "our own calculations"}, {"formula": "ZrW2", "space_group": "Fd-3m", "share_of_atoms": 0.094, "formation_energy_eV_per_atom": -0.135, "structure_is_from": "the Materials Project"}], "energy_above_that_mixture_meV_per_atom": 40}, "notes_on_the_results": {"notes": ["No lower state came from starting with parallel or opposed spins."]}, "run_times": {"relaxation_and_ground_state": ["The learned potential PET-MAD, first guess at the structure, which DFT may not use (16 atoms): 12 s on 4 vCPUs (AMD EPYC).", "r²SCAN single point, 3 runs (16 atoms): from 19 s (192 k-points, light settings) to 24 s (24 k-points, spin-polarised) on 4 vCPUs (AMD EPYC), summing to 66 s.", "r²SCAN single point, 14 runs: from 16 s (16 atoms, 160 k-points, spin-polarised, light settings) to 2.1 min (32 atoms, 96 k-points, spin-polarised, light settings) on 16 vCPUs (AMD EPYC), summing to 7.4 min.", "r²SCAN relaxation (16 atoms, 160 k-points, 4 steps): 18 s on 16 vCPUs (AMD EPYC).", "r²SCAN single point with band energies (16 atoms, 160 k-points, bands at 82 k-points): 28 s on 16 vCPUs (AMD EPYC).", "r²SCAN single point with density of states (16 atoms, 81 k-points, 648-point k-mesh for the density of states): 20 s on 16 vCPUs (AMD EPYC).", "r²SCAN+SOC single point with density of states (16 atoms, 81 k-points, 648-point k-mesh for the density of states): 62 s on 16 vCPUs (AMD EPYC).", "Together these used 2.6 vCPU-hours."]}}